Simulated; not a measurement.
{"material": "I4/m Ti₄O₅(001) on Fm-3m NbN(100)", "family": "joints between two conductors", "design": {"substrate": "NbN", "film": "Ti4O5", "fit": 1}, "method": "One abrupt interface between two stoichiometric slabs in vacuum, at 0 K, with the film strained to the substrate. Indices are on the axes of each space group's standard setting. Each crystal was relaxed beforehand in r²SCAN+rVV10 in VASP. The learned potential PET-MAD ranked its faces and endings, and with D3 chose the arrangement, and but for magnetic metals and some other magnets set the film's thinning and inner displacements and each slab's far face, which DFT holds as they are. r²SCAN+rVV10 in our DFT code (PAW, 480 eV, dipole correction) relaxed up to 6 Å on each side of the interface, and the same atoms of each slab alone, for up to three pairs of endings. The values are those of the pair with the highest work of separation less the cost of its two cuts, which is the potential's less what the bare slabs gain in DFT.", "check_against_measurements": {"summary": "The works were compared with published values for 30 pairs. The 6 pairs of solid elements, whose values rest on estimated surface energies, were 0.27 J/m² off (root mean square), but the 24 of a metal on a carbide, nitride or boride, mostly measured as liquid drops and then raised by 28% (the median by which the solid metals' calculated surface energies exceed their liquids' measured surface tensions), were 1.3 J/m² too high on average, and their differences hardly beat predicting none (1.15 against 1.26 J/m²). The work functions of 41 faces, nearly all of elements, were 0.31 eV off, and 0.11 eV too low on average. Works between other compounds, and the distance, are unchecked. About a fifth of the library was added after this comparison: most of its magnets, ordered alloys and semimetals, every crystal of over 24 atoms, and those with Pr, Nd or a noble gas.", "properties": {"work of separation": {"bar": "missed, with an error in a change of 1.18 J/m², against a bar of 0.45 and 1.44 for predicting no change", "least_change_taken_as_resolved": "1.45 J/m²"}, "contact potential": {"bar": "missed, with an error in a change of 0.41 eV, against a bar of 0.30 and 0.82 for predicting no change", "least_change_taken_as_resolved": "0.45 eV"}}}, "warnings": ["Nothing tests how far the two crystals would react in time, or whether this interface could be grown. Other faces, endings or oxygen contents can give very different values."], "substrate": {"formula": "NbN", "space_group": "Fm-3m", "lattice_lengths_A": [4.404, 4.404, 4.404], "face": "(100)", "cells_in_the_ending": 1, "outer_planes_before_relaxing": "NbN, NbN at 2.2 Å", "on_the_relaxed_bare_face": "each element's outermost atom lies at a depth of 0.0 Å for N and 0.4 Å for Nb", "bare_work_function_eV": 3.19}, "film": {"formula": "Ti4O5", "space_group": "I4/m", "lattice_lengths_A": [6.59, 6.59, 4.143], "face": "(001)", "cells_in_the_ending": 1, "outer_planes_before_relaxing": "Ti₄O₅, Ti₄O₅ at 2.1 Å", "on_the_relaxed_bare_face": "each element's outermost atom lies at a depth of 0.0 Å for O and 0.3 Å for Ti", "note": "The lattice lengths are the unstrained crystal's, and the bare levels the strained film's.", "bare_work_function_eV": 2.04}, "fit": "2 cells of Ti₄O₅(001) on 9 of NbN(100), with [1-10] along [011], in 87.3 Å² and 216 atoms; the film is strained by +0.2% and +0.2% in the plane and +0.3% along its normal", "values": {"work_of_separation_J_per_m2": 1.77, "shortest_distance_across_A": 2.05, "contact_potential_eV": -1.16}, "standard_errors": {}, "definitions": {"work_of_separation_J_per_m2": "The energy to part the interface into two relaxed slabs, with the film still strained.", "shortest_distance_across_A": "The shortest distance between an atom of the substrate and one of the film.", "contact_potential_eV": "The film's work function less the substrate's, on the bare faces that join."}, "search": ["the learned potential PET-MAD, with D3's dispersion, relaxed 32 placings, and has a work of separation of 1.59 J/m² for this one", "NbN ends, before relaxing and in one cell of its face, in NbN, NbN at 2.2 Å", "Ti₄O₅ ends, before relaxing and in one cell of its face, in Ti₄O₅, Ti₄O₅ at 2.1 Å"], "other_endings": [], "bonding": "shortest distance across 2.05 Å (Ti–N, the film's atom first); contacts within 1.17 times their covalent radii and 0.7 Å of both atoms' shortest: Ti–N 8.0 per nm² at 2.05–2.27 Å, O–Nb 8.0 per nm² at 2.30–2.65 Å, Ti–Nb 4.6 per nm² at 2.58–2.82 Å", "structure": {"cell_A": [[9.343, 0.0, 0.0], [0.0, 9.343, 0.0], [0.0, 0.0, 38.4]], "symbols": "Nb N Nb N Nb N Nb N Nb N Nb N Nb N Nb N Nb N Nb N Nb N Nb N Nb N Nb N Nb N Nb N Nb N Nb N Nb N Nb N Nb N Nb N Nb N Nb N Nb N Nb N Nb N Nb N Nb N Nb N Nb N Nb N Nb N Nb N Nb N Nb N Nb N Nb N Nb N Nb N Nb N Nb N Nb N Nb N Nb N Nb N Nb N Nb N Nb N Nb N Nb N Nb N Nb N Nb N Ti Ti Ti Ti O O O O O Ti Ti Ti Ti O O O O O Ti Ti Ti Ti O O O O O Ti Ti Ti Ti O O O O O Ti Ti Ti Ti O O O O O Ti Ti Ti Ti O O O O O Ti Ti Ti Ti O O O O O Ti Ti Ti Ti O O O O O Ti Ti Ti Ti O O O O O Ti Ti Ti Ti O O O O O Ti Ti Ti Ti O O O O O Ti Ti Ti Ti O O O O O", "substrate_atoms": 108, "positions_from_the_learned_potential_A": [[1.56, 1.56, 7.55], [0.01, 0.0, 7.28], [0.0, 0.0, 9.48], [1.56, 1.56, 9.66], [1.56, 1.56, 11.83], [0.0, -0.0, 11.83], [0.26, 9.34, 13.97], [1.8, 1.59, 14.09], [1.69, 1.49, 16.33], [9.34, 0.07, 16.16], [0.12, 9.31, 18.35], [1.74, 1.7, 18.56], [1.56, 4.67, 7.55], [0.01, 3.12, 7.28], [0.0, 3.12, 9.48], [1.56, 4.67, 9.66], [1.56, 4.67, 11.83], [0.0, 3.11, 11.83], [0.31, 3.19, 13.92], [1.6, 4.91, 14.08], [1.64, 4.69, 16.32], [0.13, 3.05, 16.1], [0.23, 3.15, 18.25], [1.8, 4.72, 18.5], [1.56, 7.79, 7.55], [0.01, 6.23, 7.28], [0.0, 6.23, 9.48], [1.56, 7.79, 9.66], [1.56, 7.79, 11.83], [0.0, 6.23, 11.83], [0.06, 6.45, 13.98], [1.84, 7.83, 14.07], [1.7, 7.99, 16.31], [0.26, 6.33, 16.18], [0.13, 6.1, 18.35], [1.66, 7.68, 18.51], [4.68, 1.56, 7.55], [3.12, 0.0, 7.28], [3.12, 0.0, 9.48], [4.67, 1.56, 9.66], [4.67, 1.56, 11.83], [3.11, -0.0, 11.83], [3.4, 0.06, 13.94], [4.68, 1.8, 14.0], [4.93, 1.62, 16.17], [3.39, 0.07, 16.17], [3.02, 0.05, 18.33], [4.82, 1.73, 18.37], [4.68, 4.67, 7.55], [3.12, 3.12, 7.28], [3.12, 3.12, 9.48], [4.67, 4.67, 9.66], [4.67, 4.67, 11.83], [3.11, 3.11, 11.83], [3.18, 3.36, 13.97], [4.94, 4.73, 14.07], [4.73, 4.79, 16.33], [3.24, 3.11, 16.22], [3.48, 3.34, 18.42], [5.05, 4.78, 18.51], [4.68, 7.79, 7.55], [3.12, 6.23, 7.28], [3.12, 6.23, 9.48], [4.67, 7.79, 9.66], [4.67, 7.79, 11.83], [3.11, 6.23, 11.83], [3.33, 6.22, 13.96], [4.9, 7.8, 14.11], [4.83, 7.74, 16.38], [3.14, 6.32, 16.19], [3.39, 6.29, 18.38], [4.74, 8.05, 18.53], [7.79, 1.56, 7.55], [6.24, 0.0, 7.28], [6.23, 0.0, 9.48], [7.79, 1.56, 9.66], [7.79, 1.56, 11.83], [6.23, -0.0, 11.83], [6.28, 0.24, 14.01], [8.08, 1.61, 13.97], [7.77, 1.62, 16.14], [6.39, 9.26, 16.2], [6.25, 0.26, 18.32], [8.0, 1.55, 18.29], [7.79, 4.67, 7.55], [6.24, 3.12, 7.28], [6.23, 3.12, 9.48], [7.79, 4.67, 9.66], [7.79, 4.67, 11.83], [6.23, 3.11, 11.83], [6.43, 3.08, 13.98], [8.02, 4.68, 14.09], [8.04, 4.74, 16.36], [6.35, 3.32, 16.12], [6.62, 3.15, 18.2], [7.94, 4.72, 18.63], [7.79, 7.79, 7.55], [6.24, 6.23, 7.28], [6.23, 6.23, 9.48], [7.79, 7.79, 9.66], [7.79, 7.79, 11.83], [6.23, 6.23, 11.83], [6.53, 6.3, 13.97], [7.84, 8.07, 13.96], [7.94, 7.7, 16.12], [6.39, 6.2, 16.22], [6.32, 6.51, 18.44], [7.95, 7.8, 18.28], [2.69, 0.02, 30.84], [4.38, 3.76, 30.83], [1.53, 2.8, 30.84], [5.51, 1.08, 30.82], [3.5, 1.92, 31.09], [6.28, 2.99, 31.12], [0.8, 0.89, 31.0], [4.5, 8.54, 31.07], [2.55, 4.6, 31.1], [2.54, 4.85, 29.01], [4.43, 8.35, 28.96], [6.28, 2.69, 29.03], [0.69, 1.13, 28.88], [3.48, 6.59, 28.92], [1.75, 2.91, 28.91], [5.26, 0.91, 28.8], [4.46, 3.86, 28.9], [2.52, 9.32, 28.92], [2.5, 0.16, 26.89], [4.33, 3.66, 26.79], [1.55, 2.69, 26.93], [5.3, 1.1, 26.74], [3.43, 1.91, 26.83], [6.29, 2.92, 26.95], [0.54, 0.89, 26.78], [4.4, 8.53, 26.82], [2.44, 4.63, 26.89], [2.42, 4.84, 24.83], [4.19, 8.37, 24.7], [6.08, 2.67, 24.92], [0.52, 1.15, 24.71], [3.36, 6.58, 24.8], [1.57, 2.93, 24.9], [5.13, 0.87, 24.74], [4.28, 3.83, 24.76], [2.34, 9.33, 24.84], [2.6, 0.01, 22.78], [4.07, 3.62, 22.68], [1.29, 2.8, 22.87], [5.11, 0.93, 22.72], [3.24, 1.86, 22.81], [5.96, 2.85, 22.86], [0.66, 0.88, 22.67], [4.36, 8.29, 22.63], [2.24, 4.66, 22.71], [2.22, 4.68, 20.54], [4.43, 8.16, 20.55], [5.72, 2.55, 20.81], [1.16, 1.13, 20.51], [3.24, 6.48, 20.6], [1.03, 3.06, 20.81], [5.48, 0.54, 20.7], [3.87, 3.43, 20.62], [2.71, 9.29, 20.63], [7.36, 4.69, 30.84], [9.05, 8.44, 30.83], [6.2, 7.47, 30.84], [0.83, 5.76, 30.82], [8.17, 6.59, 31.09], [1.6, 7.66, 31.12], [5.47, 5.56, 31.0], [9.17, 3.87, 31.07], [7.23, 9.27, 31.1], [7.22, 0.17, 29.01], [9.1, 3.68, 28.96], [1.61, 7.37, 29.03], [5.36, 5.8, 28.88], [8.16, 1.92, 28.92], [6.42, 7.58, 28.91], [0.59, 5.58, 28.8], [9.13, 8.53, 28.9], [7.19, 4.65, 28.92], [7.18, 4.83, 26.89], [9.0, 8.34, 26.79], [6.22, 7.36, 26.93], [0.63, 5.77, 26.74], [8.1, 6.58, 26.83], [1.61, 7.59, 26.95], [5.21, 5.56, 26.78], [9.07, 3.85, 26.82], [7.11, 9.3, 26.89], [7.11, 0.12, 24.83], [8.95, 3.6, 24.74], [1.47, 7.38, 24.88], [5.23, 5.72, 24.69], [7.97, 1.88, 24.76], [6.15, 7.58, 24.84], [0.46, 5.56, 24.71], [9.0, 8.53, 24.75], [7.03, 4.58, 24.88], [6.97, 4.8, 22.87], [8.98, 8.33, 22.68], [6.12, 7.21, 22.76], [0.47, 5.86, 22.68], [7.97, 6.55, 22.73], [1.6, 7.55, 22.77], [4.99, 5.48, 22.66], [8.87, 3.96, 22.73], [7.02, 9.18, 22.75], [7.49, 0.35, 20.87], [8.48, 3.96, 20.6], [1.46, 7.54, 20.69], [4.92, 5.3, 20.56], [7.82, 2.1, 21.0], [6.07, 7.05, 20.65], [0.36, 5.71, 20.62], [9.22, 8.81, 20.59], [6.64, 4.44, 20.95]], "relaxed_positions_A": [[1.56, 1.56, 7.55], [0.01, 0.0, 7.28], [0.0, 0.0, 9.48], [1.56, 1.56, 9.66], [1.56, 1.56, 11.83], [0.0, 0.0, 11.83], [0.21, 9.37, 13.98], [1.57, 1.76, 14.0], [1.54, 1.46, 16.14], [9.27, -0.08, 16.19], [-0.14, 9.23, 18.38], [1.59, 1.59, 18.49], [1.56, 4.67, 7.55], [0.01, 3.12, 7.28], [0.0, 3.12, 9.48], [1.56, 4.67, 9.66], [1.56, 4.67, 11.83], [0.0, 3.11, 11.83], [-0.02, 3.34, 13.93], [1.68, 4.62, 14.14], [1.47, 4.66, 16.4], [-0.0, 3.05, 16.12], [0.1, 3.04, 18.27], [1.75, 4.58, 18.65], [1.56, 7.79, 7.55], [0.01, 6.23, 7.28], [0.0, 6.23, 9.48], [1.56, 7.79, 9.66], [1.56, 7.79, 11.83], [0.0, 6.23, 11.83], [0.02, 6.04, 13.97], [1.51, 7.65, 14.14], [1.56, 7.84, 16.4], [-0.02, 6.3, 16.21], [0.02, 5.95, 18.35], [1.4, 7.59, 18.65], [4.68, 1.56, 7.55], [3.12, 0.0, 7.28], [3.12, 0.0, 9.48], [4.67, 1.56, 9.66], [4.67, 1.56, 11.83], [3.11, 0.0, 11.83], [2.93, -0.01, 13.98], [4.65, 1.36, 14.06], [4.65, 1.62, 16.28], [3.2, -0.0, 16.24], [2.78, -0.09, 18.38], [4.74, 1.61, 18.57], [4.68, 4.67, 7.55], [3.12, 3.12, 7.28], [3.12, 3.12, 9.48], [4.67, 4.67, 9.66], [4.67, 4.67, 11.83], [3.11, 3.11, 11.83], [3.31, 3.12, 13.97], [4.69, 4.81, 14.13], [4.65, 4.6, 16.39], [3.01, 3.1, 16.22], [3.38, 3.18, 18.34], [4.8, 4.78, 18.67], [4.68, 7.79, 7.55], [3.12, 6.23, 7.28], [3.12, 6.23, 9.48], [4.67, 7.79, 9.66], [4.67, 7.79, 11.83], [3.11, 6.23, 11.83], [3.1, 6.22, 13.94], [4.53, 7.8, 14.13], [4.71, 7.76, 16.38], [3.1, 6.2, 16.21], [3.14, 6.29, 18.37], [4.54, 8.02, 18.65], [7.79, 1.56, 7.55], [6.24, 0.0, 7.28], [6.23, 0.0, 9.48], [7.79, 1.56, 9.66], [7.79, 1.56, 11.83], [6.23, 0.0, 11.83], [6.23, -0.21, 13.94], [7.78, 1.55, 13.91], [7.82, 1.52, 16.06], [6.22, 9.38, 16.12], [6.15, 0.07, 18.27], [7.8, 1.54, 18.14], [7.79, 4.67, 7.55], [6.24, 3.12, 7.28], [6.23, 3.12, 9.48], [7.79, 4.67, 9.66], [7.79, 4.67, 11.83], [6.23, 3.11, 11.83], [5.98, 3.1, 13.93], [7.59, 4.68, 14.02], [7.84, 4.65, 16.2], [6.26, 3.07, 16.05], [6.39, 3.16, 18.17], [7.74, 4.67, 18.5], [7.79, 7.79, 7.55], [6.24, 6.23, 7.28], [6.23, 6.23, 9.48], [7.79, 7.79, 9.66], [7.79, 7.79, 11.83], [6.23, 6.23, 11.83], [6.23, 6.41, 14.01], [7.99, 7.78, 13.93], [7.66, 7.72, 16.07], [6.21, 6.1, 16.24], [6.13, 6.5, 18.37], [7.77, 7.7, 18.25], [2.33, -0.14, 30.95], [4.02, 3.6, 30.94], [1.17, 2.64, 30.95], [5.14, 0.92, 30.93], [3.14, 1.76, 31.2], [5.91, 2.83, 31.23], [0.44, 0.73, 31.11], [4.14, 8.38, 31.18], [2.19, 4.44, 31.21], [2.18, 4.68, 29.13], [4.07, 8.19, 29.07], [5.92, 2.53, 29.14], [0.33, 0.97, 28.99], [3.12, 6.43, 29.03], [1.39, 2.75, 29.03], [4.9, 0.75, 28.92], [4.09, 3.7, 29.01], [2.15, 9.16, 29.03], [2.14, -0.0, 27.0], [3.97, 3.5, 26.9], [1.19, 2.53, 27.05], [4.94, 0.94, 26.85], [3.06, 1.75, 26.94], [5.92, 2.76, 27.06], [0.18, 0.73, 26.89], [4.04, 8.36, 26.93], [2.07, 4.47, 27.0], [2.17, 4.59, 24.86], [3.87, 8.17, 24.84], [5.81, 2.5, 24.99], [0.19, 0.96, 24.8], [3.02, 6.39, 24.88], [1.21, 2.74, 25.0], [4.91, 0.65, 24.86], [4.02, 3.61, 24.9], [2.02, 9.17, 24.94], [2.31, -0.13, 22.87], [3.78, 3.54, 22.87], [0.96, 2.62, 22.94], [4.73, 0.87, 22.91], [2.91, 1.77, 22.88], [5.65, 2.72, 22.91], [0.33, 0.71, 22.76], [4.1, 8.17, 22.79], [1.95, 4.52, 22.8], [1.97, 4.6, 20.69], [4.14, 8.08, 20.66], [5.53, 2.4, 20.54], [0.87, 1.01, 20.47], [3.0, 6.38, 20.66], [0.8, 2.92, 20.83], [5.08, 0.51, 21.03], [3.77, 3.46, 20.77], [2.37, 9.16, 20.73], [7.0, 4.53, 30.95], [8.69, 8.27, 30.94], [5.84, 7.31, 30.95], [0.47, 5.59, 30.93], [7.81, 6.43, 31.2], [1.24, 7.5, 31.23], [5.11, 5.4, 31.11], [8.81, 3.71, 31.18], [6.86, 9.11, 31.21], [6.85, 0.01, 29.13], [8.74, 3.52, 29.07], [1.24, 7.2, 29.14], [5.0, 5.64, 28.99], [7.79, 1.76, 29.03], [6.06, 7.42, 29.03], [0.23, 5.42, 28.92], [8.77, 8.37, 29.01], [6.82, 4.49, 29.03], [6.81, 4.67, 27.0], [8.64, 8.17, 26.9], [5.86, 7.2, 27.05], [0.27, 5.61, 26.85], [7.74, 6.42, 26.94], [1.25, 7.43, 27.06], [4.85, 5.4, 26.89], [8.71, 3.69, 26.93], [6.75, 9.14, 27.0], [6.92, -0.11, 24.95], [8.6, 3.49, 24.84], [1.16, 7.21, 25.01], [4.88, 5.55, 24.8], [7.68, 1.72, 24.87], [5.84, 7.41, 24.97], [0.22, 5.36, 24.8], [8.75, 8.32, 24.83], [6.7, 4.44, 24.96], [6.77, 4.6, 22.92], [8.65, 8.22, 22.73], [5.88, 7.11, 22.87], [0.21, 5.67, 22.67], [7.73, 6.4, 22.83], [1.26, 7.43, 22.88], [4.77, 5.35, 22.75], [8.63, 3.74, 22.78], [6.71, 9.05, 22.92], [7.12, 0.06, 20.92], [8.24, 3.8, 20.48], [1.16, 7.33, 20.78], [4.76, 5.34, 20.65], [7.51, 1.86, 20.92], [5.92, 7.1, 20.79], [0.05, 5.53, 20.63], [8.94, 8.66, 20.66], [6.41, 4.29, 21.0]], "largest_force_eV_per_A": 0.065}, "run_times": ["structure search with the learned potential PET-MAD and D3 (216 atoms): 506 s on 16 vCPUs (AMD EPYC).", "r²SCAN+rVV10 relaxation of a slab in our DFT code, 4 runs (108 to 216 atoms): 219 to 1,521 s each on 16 vCPUs (AMD EPYC).", "r²SCAN+rVV10 single point of a slab in our DFT code (216 atoms): 364 s on 60 vCPUs (Intel Xeon).", "r²SCAN+rVV10 single point of a slab in our DFT code, 2 runs (108 atoms): 113 to 266 s each on 16 vCPUs (AMD EPYC, Intel Xeon)."]}